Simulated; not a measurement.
{"title": "Sn in place of Ge, by its depth in H-covered Ge(001)-2×1", "sort": "surface segregation", "process": "epitaxy on Ge from the vapour, or its doping, pretreatment or contamination", "equation": "Sn (deep) + Ge (shallow) → Sn (shallow) + Ge (deep)", "surface": "H-covered Ge(001)-2×1: rows of dimers, four to a cell. Each dangling bond bears H.", "series": [{"series": "surface segregation, as the dopant changes (crystal: Ge; face: (001)-2×1; cover: H; in a cell of four dimers)", "what_changes": "the dopant", "here": "Sn"}, {"series": "surface segregation, as the crystal changes (dopant: Sn; face: (001)-2×1; cover: H)", "what_changes": "the crystal", "here": "Ge, in a cell of four dimers"}, {"series": "surface segregation, as the cover changes (dopant: Sn; crystal: Ge; face: (001)-2×1; in a cell of four dimers)", "what_changes": "the cover", "here": "H"}, {"series": "surface segregation, as the face changes (dopant: Sn; crystal: Ge; cover: H)", "what_changes": "the face", "here": "(001)-2×1, in a cell of four dimers"}], "method": {"slab": "The slab has 14 atomic layers, and was built at the bulk's r²SCAN+rVV10 lattice constants. Its lowest two layers are held, as is the underside's ending of H. The top's reconstruction and cover were chosen, and weren't tested against others. The dopant was relaxed from the lattice's sites. No other form, such as an interstitial, was searched for. For this record DFT relaxed all but the 32 held atoms of the slab's 136 (SnGe₁₁₁H₂₄), in a periodic cell of 11.31 by 11.31 Å at 90° (1.28 nm²) that is 32.5 Å high.", "dft": "Plane-wave PAW DFT in our DFT code, with a cutoff of 510 eV (around which the plane waves fade out), a 2×2 mesh of k-points shifted from Γ by 0.5 and 0.5 of a step, Gaussian smearing of 0.02 eV and a dipole correction. Structures were converged on r²SCAN+rVV10's own forces, to 0.03 eV/Å unless a doubt says otherwise, by our optimiser, in which a learned potential only chooses the next point. Each energy is then a single point with a search for lower electronic states, magnetic ones included. The values in HSE06-D3(BJ), rev-vdW-DF2 and RPBE are such single points on r²SCAN+rVV10's structures, and not those methods' own minima or saddles. RPBE has no dispersion term, so can put a state that dispersion binds, as it does a large adsorbed molecule, far too high.", "search": "Each slab was relaxed by DFT from the built lattice, with no search for rebuilt forms, so a lower form may exist."}, "known_errors": ["This sort of step missed our check against measurements. Against 6 measured segregation enthalpies on Si(001) and Ge(001), r²SCAN+rVV10 was off by 0.29 eV on average (53% of their mean size), and too low in 4. On the same structures the error was 0.30 eV (53%) in HSE06-D3(BJ), 0.26 eV (47%) in rev-vdW-DF2, 0.28 eV (51%) in RPBE. Of 9 differences over 0.3 eV between those cases, r²SCAN+rVV10 had the right sign in 8, and was off by 0.39 eV (72%) on average. The references are all one laboratory's, from growth that may not have reached equilibrium, and no compound was checked.", "On our structures, mostly of non-metals, VASP's single points repeated 133 of r²SCAN+rVV10's barriers to 0.008 eV on average (1% of their mean size), and 159 reaction energies to 0.012 eV (1%). A finer k-mesh moved such values by under 0.01 eV on average (under 1%), and by 0.17 eV at most.", "Segregation energies can depend more on the k-mesh than that average, where the dopant gives a carrier. A dopant can also give its carrier to the surface's own states, and its energy then needn't have levelled off by the deep reference's layer.", "Energies are electronic ones, extrapolated to no smearing, with no zero-point, thermal or entropy terms and no spin–orbit coupling. They hold for this slab and coverage, and the slab's size wasn't varied for this case."], "values": [{"quantity": "segregation energy to the top atomic layer", "definition": "The neutral slab's energy with the Sn atom there, less that with it in the ninth atomic layer, so it's negative where the shallower site is favoured. There is one Sn atom to 128 Å² of the face, so neither state is the dilute bulk's. In a covered site the Sn atom starts bonded to that site's H.", "eV": {"r²SCAN+rVV10": -0.07, "HSE06-D3(BJ)": -0.04, "rev-vdW-DF2": -0.09, "RPBE": -0.1}, "agreement": "The slab's 3 methods with dispersion agree on the sign, and span 0.05 eV. RPBE, without dispersion, has the same sign as r²SCAN+rVV10."}, {"quantity": "segregation energy to the second atomic layer", "definition": "As for the value before, at this site.", "eV": {"r²SCAN+rVV10": -0.11, "HSE06-D3(BJ)": -0.09, "rev-vdW-DF2": -0.1, "RPBE": -0.08}, "agreement": "The slab's 3 methods with dispersion agree on the sign, and span 0.02 eV, or 18% of r²SCAN+rVV10's value. RPBE, without dispersion, has the same sign as r²SCAN+rVV10."}, {"quantity": "segregation energy to the third atomic layer (between the dimer rows)", "definition": "As for the value before, at this site.", "eV": {"r²SCAN+rVV10": -0.22, "HSE06-D3(BJ)": -0.21, "rev-vdW-DF2": -0.18, "RPBE": -0.18}, "agreement": "The slab's 3 methods with dispersion agree on the sign, and span 0.04 eV, or 18% of r²SCAN+rVV10's value. RPBE, without dispersion, has the same sign as r²SCAN+rVV10."}, {"quantity": "segregation energy to the third atomic layer (under a dimer row)", "definition": "As for the value before, at this site.", "eV": {"r²SCAN+rVV10": 0.11, "HSE06-D3(BJ)": 0.12, "rev-vdW-DF2": 0.08, "RPBE": 0.08}, "agreement": "The slab's 3 methods with dispersion agree on the sign, and span 0.04 eV, or 36% of r²SCAN+rVV10's value. RPBE, without dispersion, has the same sign as r²SCAN+rVV10."}, {"quantity": "segregation energy to the fourth atomic layer (between the dimer rows)", "definition": "As for the value before, at this site.", "eV": {"r²SCAN+rVV10": -0.14, "HSE06-D3(BJ)": -0.13, "rev-vdW-DF2": -0.11, "RPBE": -0.12}, "agreement": "The slab's 3 methods with dispersion agree on the sign, and span 0.03 eV, or 21% of r²SCAN+rVV10's value. RPBE, without dispersion, has the same sign as r²SCAN+rVV10."}, {"quantity": "segregation energy to the fourth atomic layer (under a dimer row)", "definition": "As for the value before, at this site.", "eV": {"r²SCAN+rVV10": 0.13, "HSE06-D3(BJ)": 0.13, "rev-vdW-DF2": 0.1, "RPBE": 0.1}, "agreement": "The slab's 3 methods with dispersion agree on the sign, and span 0.03 eV, or 23% of r²SCAN+rVV10's value. RPBE, without dispersion, has the same sign as r²SCAN+rVV10."}, {"quantity": "segregation energy to the sixth atomic layer", "definition": "As for the value before, at this site.", "eV": {"r²SCAN+rVV10": -0.01, "HSE06-D3(BJ)": -0.01, "rev-vdW-DF2": -0.01, "RPBE": -0.01}, "agreement": "The slab's 3 methods with dispersion agree on the sign, and span 0.00 eV."}], "states": {"about": "All of these are r²SCAN+rVV10's, unless a key names another method. An atom's number is its place in the cell, and a bonded neighbour is any atom within about 1.3 times the sum of the covalent radii, which at a saddle can be a mere contact. Bader's charges are left out where their basins were doubtful, and on a slab with covalent bonds between like atoms, where their signs can mislead. Löwdin's are on another scale, and are too positive by the electrons that their orbitals miss, as their mean shows. A slab's gap and edges are those of the whole thin slab at its k-points, surface states and underside included, so they aren't the material's own. Those points omit Γ, so they can overstate even the slab's gap, and serve only to compare states. The dipole is the whole cell's, and is positive where its positive end is on top.", "each": [{"state": "Sn in the top atomic layer", "formula": "SnGe₁₁₁H₂₄", "forms_relaxed_by_dft": 1, "bonded_neighbours_Å": {"Sn6": "H135 1.72, Ge12 2.61, Ge13 2.61, Ge8 2.67"}, "loewdin_charges_e": {"Sn6": 0.34, "mean of all atoms": 0.03}, "gap_eV": {"r²SCAN+rVV10": 0.97, "HSE06-D3(BJ)": 1.33}, "band_edges_from_the_vacuum_eV": {"r²SCAN+rVV10": {"highest_filled": -4.6, "lowest_empty": -3.63}, "HSE06-D3(BJ)": {"highest_filled": -4.74, "lowest_empty": -3.41}}, "dipole_e_Å": 0.09, "positions_Å": "Sn6 6.17 6.17 25.42; Ge8 8.06 8.06 25.27; Ge12 7.18 4.26 23.96; Ge13 4.26 7.18 23.96; H135 5.74 5.74 27.03"}, {"state": "Sn in the second atomic layer", "formula": "SnGe₁₁₁H₂₄", "forms_relaxed_by_dft": 1, "bonded_neighbours_Å": {"Sn12": "Ge4 2.60, Ge6 2.60, Ge20 2.62, Ge22 2.62"}, "loewdin_charges_e": {"Sn12": 0.25, "mean of all atoms": 0.03}, "gap_eV": {"r²SCAN+rVV10": 0.99, "HSE06-D3(BJ)": 1.35}, "band_edges_from_the_vacuum_eV": {"r²SCAN+rVV10": {"highest_filled": -4.59, "lowest_empty": -3.6}, "HSE06-D3(BJ)": {"highest_filled": -4.73, "lowest_empty": -3.38}}, "dipole_e_Å": 0.1, "positions_Å": "Ge4 9.17 3.31 25.36; Ge6 6.14 6.34 25.36; Sn12 7.10 4.27 24.12; Ge20 5.58 2.75 22.63; Ge22 8.50 5.67 22.40"}, {"state": "Sn in the third atomic layer (between the dimer rows)", "formula": "SnGe₁₁₁H₂₄", "forms_relaxed_by_dft": 1, "bonded_neighbours_Å": {"Sn20": "Ge9 2.60, Ge12 2.60, Ge27 2.61, Ge26 2.61"}, "loewdin_charges_e": {"Sn20": 0.28, "mean of all atoms": 0.03}, "gap_eV": {"r²SCAN+rVV10": 0.98, "HSE06-D3(BJ)": 1.34}, "band_edges_from_the_vacuum_eV": {"r²SCAN+rVV10": {"highest_filled": -4.57, "lowest_empty": -3.59}, "HSE06-D3(BJ)": {"highest_filled": -4.72, "lowest_empty": -3.37}}, "dipole_e_Å": 0.1, "positions_Å": "Ge9 4.08 1.25 24.08; Ge12 7.23 4.40 24.08; Sn20 5.66 2.83 22.74; Ge26 7.13 1.36 21.16; Ge27 4.19 4.30 21.16"}, {"state": "Sn in the third atomic layer (under a dimer row)", "formula": "SnGe₁₁₁H₂₄", "forms_relaxed_by_dft": 1, "bonded_neighbours_Å": {"Sn22": "Ge30 2.57, Ge28 2.57, Ge14 2.60, Ge12 2.60"}, "loewdin_charges_e": {"Sn22": 0.24, "mean of all atoms": 0.03}, "gap_eV": {"r²SCAN+rVV10": 0.95, "HSE06-D3(BJ)": 1.31}, "band_edges_from_the_vacuum_eV": {"r²SCAN+rVV10": {"highest_filled": -4.6, "lowest_empty": -3.65}, "HSE06-D3(BJ)": {"highest_filled": -4.74, "lowest_empty": -3.43}}, "dipole_e_Å": 0.08, "positions_Å": "Ge12 7.09 4.26 24.12; Ge14 9.88 7.06 24.12; Sn22 8.49 5.66 22.43; Ge28 9.97 4.17 20.96; Ge30 7.00 7.14 20.96"}, {"state": "Sn in the fourth atomic layer (between the dimer rows)", "formula": "SnGe₁₁₁H₂₄", "forms_relaxed_by_dft": 1, "bonded_neighbours_Å": {"Sn27": "Ge38 2.60, Ge35 2.60, Ge21 2.60, Ge20 2.60"}, "loewdin_charges_e": {"Sn27": 0.26, "mean of all atoms": 0.03}, "gap_eV": {"r²SCAN+rVV10": 0.96, "HSE06-D3(BJ)": 1.32}, "band_edges_from_the_vacuum_eV": {"r²SCAN+rVV10": {"highest_filled": -4.59, "lowest_empty": -3.62}, "HSE06-D3(BJ)": {"highest_filled": -4.73, "lowest_empty": -3.41}}, "dipole_e_Å": 0.1, "positions_Å": "Ge20 5.73 2.76 22.79; Ge21 2.76 5.73 22.79; Sn27 4.24 4.24 21.25; Ge35 2.79 2.79 19.65; Ge38 5.69 5.69 19.65"}, {"state": "Sn in the fourth atomic layer (under a dimer row)", "formula": "SnGe₁₁₁H₂₄", "forms_relaxed_by_dft": 1, "bonded_neighbours_Å": {"Sn30": "Ge22 2.56, Ge24 2.56, Ge38 2.57, Ge40 2.57"}, "loewdin_charges_e": {"Sn30": 0.25, "mean of all atoms": 0.03}, "gap_eV": {"r²SCAN+rVV10": 0.95, "HSE06-D3(BJ)": 1.31}, "band_edges_from_the_vacuum_eV": {"r²SCAN+rVV10": {"highest_filled": -4.6, "lowest_empty": -3.65}, "HSE06-D3(BJ)": {"highest_filled": -4.75, "lowest_empty": -3.43}}, "dipole_e_Å": 0.08, "positions_Å": "Ge22 8.56 5.58 22.49; Ge24 5.58 8.56 22.49; Sn30 7.07 7.07 21.03; Ge38 5.54 5.54 19.66; Ge40 8.60 8.60 19.66"}, {"state": "Sn in the sixth atomic layer", "formula": "SnGe₁₁₁H₂₄", "forms_relaxed_by_dft": 1, "bonded_neighbours_Å": {"Sn44": "Ge52 2.58, Ge36 2.58, Ge38 2.58, Ge54 2.59"}, "loewdin_charges_e": {"Sn44": 0.26, "mean of all atoms": 0.03}, "gap_eV": {"r²SCAN+rVV10": 0.95, "HSE06-D3(BJ)": 1.31}, "band_edges_from_the_vacuum_eV": {"r²SCAN+rVV10": {"highest_filled": -4.59, "lowest_empty": -3.63}, "HSE06-D3(BJ)": {"highest_filled": -4.73, "lowest_empty": -3.42}}, "dipole_e_Å": 0.09, "positions_Å": "Ge36 8.52 2.71 19.82; Ge38 5.54 5.69 19.82; Sn44 7.04 4.22 18.32; Ge52 5.58 2.75 16.78; Ge54 8.56 5.73 16.86"}, {"state": "Sn in the ninth atomic layer", "formula": "SnGe₁₁₁H₂₄", "forms_relaxed_by_dft": 1, "bonded_neighbours_Å": {"Sn70": "Ge59 2.58, Ge77 2.58, Ge76 2.58, Ge62 2.59"}, "loewdin_charges_e": {"Sn70": 0.26, "mean of all atoms": 0.03}, "gap_eV": {"r²SCAN+rVV10": 0.96, "HSE06-D3(BJ)": 1.32}, "band_edges_from_the_vacuum_eV": {"r²SCAN+rVV10": {"highest_filled": -4.58, "lowest_empty": -3.62}, "HSE06-D3(BJ)": {"highest_filled": -4.73, "lowest_empty": -3.4}}, "dipole_e_Å": 0.09, "positions_Å": "Ge59 4.17 4.17 15.55; Ge62 7.15 7.15 15.61; Sn70 5.67 5.67 14.09; Ge76 7.15 4.18 12.59; Ge77 4.18 7.15 12.59"}]}, "run_times": ["r²SCAN+rVV10 relaxation in our DFT code, with the learned potential PET-MAD choosing the steps, 8 runs (136 atoms): 163 to 344 s each on 16 vCPUs (AMD EPYC, Intel Xeon).", "r²SCAN+rVV10 single point in our DFT code, with a search for lower electronic states, 8 runs (136 atoms): 505 to 829 s each on 16 vCPUs (AMD EPYC, Intel Xeon, Intel Xeon 6975P-C).", "rev-vdW-DF2 single point in our DFT code, with a search for lower electronic states, 8 runs (136 atoms): 318 to 1,224 s each on 16 vCPUs (AMD EPYC, Intel Xeon, Intel Xeon 6975P-C).", "RPBE single point in our DFT code, with a search for lower electronic states, 8 runs (136 atoms): 317 to 817 s each on 16 vCPUs (AMD EPYC, Intel Xeon, Intel Xeon 6975P-C).", "HSE06-D3(BJ) single point in our DFT code, with a search for lower electronic states, 8 runs (136 atoms): 36 to 45 s each on one H100."]}